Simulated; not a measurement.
{"formula": "NiPt3", "space_group": "Pmmn", "property": "plasma frequency and Fermi velocity", "method": {"name": "r²SCAN", "program": "The DFT code and BoltzTraP2 26.3.1", "known_error": "In our tests on 28 metals, its plasma frequencies missed the measured ones by 13% in the median and were mostly too high, most of all in the magnets Fe and FeSn, at 1.7 and 2.6 times the measured."}, "notes": ["BoltzTraP2 interpolated the bands from 15078 irreducible k-points. The sums over the Fermi surface are at 300 K, without spin–orbit coupling. The plasma frequency is Drude's, unscreened. All electrons are taken to have one mean free path λ, which isn't calculated. Correlations that make electrons heavier are left out.", "These are the figures of the magnetic order that is given, and can change much with that order.", "The remaining notes are on the crystal's structure and ground state.", "r²SCAN can give a metal moments that are too large, or that the real one lacks, and can choose the wrong order."], "values": {"plasma_frequency_eV": 5.24, "rms_fermi_velocity_1e5_m_per_s": 3.7, "resistivity_times_mean_free_path_1e-16_ohm_m2": 7.69, "lowest_plasma_frequency_eV": 4.37, "highest_plasma_frequency_eV": 5.88, "resistivity_times_mean_free_path_along_best_axis_1e-16_ohm_m2": 6.08, "resistivity_times_mean_free_path_along_worst_axis_1e-16_ohm_m2": 10.4, "spin_polarisation_of_current_percent": -1}, "structure": {"origin_choice": 2, "cell": {"a": 4.582, "b": 5.382, "c": 4.675}, "sites": [["Ni", "2a", 0.25, 0.25, 0.1643], ["Pt", "2b", 0.25, 0.75, 0.1609], ["Pt", "4e", 0.25, 0.0043, 0.6646]], "relaxed_in": "r²SCAN", "starting_structure": "a calculated one from the Alexandria database"}, "ground_state": {"method": "r²SCAN", "program": "dft", "energy_above_hull_meV_per_atom": 93, "magnetic_order": "ferromagnetic"}, "notes_on_the_results": {"notes": ["The plasma frequency is 5.88 eV along b, 5.35 along a and 4.37 along c, with a root mean square of 5.24.", "The resistivity times λ is 6.08 × 10⁻¹⁶ Ω m² along b, 7.72 along a and 10.4 along c, with a harmonic mean of 7.69.", "The mean plasma frequency is 3.68 eV for the majority spin and 3.73 eV for the minority spin, which add in squares. In these sums the two spins have 0.38 and 0.72 states per eV and atom, with root-mean-square velocities of 4.42 and 3.26 × 10⁵ m/s. With one relaxation time, the current's spin polarisation is 1%, in favour of the minority spin.", "The remaining notes are on the crystal's structure and ground state.", "Another structure of this formula, one built by analogy with a form of CoPt₃, in space group R-3m, lies 89 meV per atom below the crystal."]}, "run_times": {"this_property": ["r²SCAN single point with band energies, 58 runs (8 atoms, 784 k-points, spin-polarised): from 17 s (bands at 471 k-points) to 43 s (bands at 320 k-points) on 16 vCPUs (AMD EPYC), summing to 30 min.", "BoltzTraP2, band interpolation and Boltzmann transport, 4 runs (8 atoms, 23 bands): from 15 s (112 irreducible k-points) to 45 s (1,989 irreducible k-points) on 4 vCPUs (AMD EPYC), summing to 1.8 min.", "BoltzTraP2, band interpolation and Boltzmann transport, 2 runs (8 atoms, 23 bands): 3.0 min (5,445 irreducible k-points) and 18 min (15,078 irreducible k-points) on 32 vCPUs.", "Together these used 19 vCPU-hours."]}}